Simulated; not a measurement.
{"formula": "SrAuIn", "space_group": "Pnma", "property": "shifts of the vibrations at Γ with pressure", "method": {"name": "harmonic modes at Γ, from force constants by perturbation theory in r²SCAN, in cells with 2% less and more volume, with the shape and atoms relaxed", "program": "The DFT code, with our own scripts for the modes and their slopes", "known_error": "In our only test on a metal, Sb, the slope was nearly twice the measured one, while in 14 insulators without moments, half of 62 measured slopes, all under 10 cm⁻¹ per GPa, were met within 0.4."}, "notes": ["A Grüneisen parameter is −d ln ν/d ln V, and a slope is that times the frequency over the bulk modulus, both at zero pressure and 0 K.", "Under 50 cm⁻¹ neither a Grüneisen parameter nor a slope counts as a value, since a small error in the forces can change them much.", "In our tests, two codes' Grüneisen parameters differed by up to 0.15 for lines above 170 cm⁻¹, and mostly by up to 0.4 for those from 90 to 150, and none under 90 was compared. For a line near 90 cm⁻¹ that pressure softens fast, they were −5.9 and −4.4.", "In our tests on 20 non-magnetic metals in r²SCAN, 1.5 times the k-points along each axis changed the highest line's Grüneisen parameter by 3% or less in 18, and by 10 and 14% in the other two.", "The k-points can move a metal's low modes far: in our tests a denser mesh raised one by half in one metal, and made a large imaginary one real in another.", "The values leave out spin–orbit coupling."], "caution": "Some of these results are doubtful; see the notes after them.", "structure": {"cell": {"a": 7.728, "b": 4.798, "c": 8.504}, "sites": [["Sr", "4c", 0.0256, 0.25, 0.1831], ["Au", "4c", 0.2834, 0.25, 0.884], ["In", "4c", 0.1548, 0.25, 0.5663]], "relaxed_in": "r²SCAN", "starting_structure": "a calculated one from the Materials Project"}, "values": {"highest_mode_slope_cm-1_per_GPa": 4.7, "highest_mode_gruneisen_parameter": 1.8, "least_gruneisen_parameter_of_modes_from_50_cm-1": 1.4, "modes": [{"frequency_cm-1": 35, "symmetry": "Ag", "allowed_in": "Raman", "gruneisen_parameter": null, "slope_cm-1_per_GPa": null, "kinetic_energy_and_motion": "Au 64%, In 25%"}, {"frequency_cm-1": 51, "symmetry": "B3g", "allowed_in": "Raman", "gruneisen_parameter": 2.3, "slope_cm-1_per_GPa": 2.1, "kinetic_energy_and_motion": "Au 79%, In 21%"}, {"frequency_cm-1": 54, "symmetry": "Au", "allowed_in": "neither Raman nor infrared", "gruneisen_parameter": 2.2, "slope_cm-1_per_GPa": 2.1, "kinetic_energy_and_motion": "Au 78%, In 20%"}, {"frequency_cm-1": 55, "symmetry": "B1u", "allowed_in": "infrared", "gruneisen_parameter": 1.8, "slope_cm-1_per_GPa": 1.8, "kinetic_energy_and_motion": "Au 75%, In 20%"}, {"frequency_cm-1": 56, "symmetry": "B1g", "allowed_in": "Raman", "gruneisen_parameter": 1.7, "slope_cm-1_per_GPa": 1.8, "kinetic_energy_and_motion": "Au 89%"}, {"frequency_cm-1": 58, "symmetry": "Ag", "allowed_in": "Raman", "gruneisen_parameter": 1.6, "slope_cm-1_per_GPa": 1.7, "kinetic_energy_and_motion": "Au 91%"}, {"frequency_cm-1": 63, "symmetry": "B3u", "allowed_in": "infrared", "gruneisen_parameter": 1.7, "slope_cm-1_per_GPa": 1.9, "kinetic_energy_and_motion": "Au 60%, Sr 25%, In 15%"}, {"frequency_cm-1": 69, "symmetry": "B2g", "allowed_in": "Raman", "gruneisen_parameter": 2.2, "slope_cm-1_per_GPa": 2.7, "kinetic_energy_and_motion": "Au 90%"}, {"frequency_cm-1": 70, "symmetry": "B2g", "allowed_in": "Raman", "gruneisen_parameter": 2.3, "slope_cm-1_per_GPa": 3.0, "kinetic_energy_and_motion": "Au 90%"}, {"frequency_cm-1": 81, "symmetry": "Ag", "allowed_in": "Raman", "gruneisen_parameter": 2.7, "slope_cm-1_per_GPa": 4.1, "kinetic_energy_and_motion": "Sr 60%, In 23%, Au 17%"}, {"frequency_cm-1": 82, "symmetry": "B3u", "allowed_in": "infrared", "gruneisen_parameter": 2.8, "slope_cm-1_per_GPa": 4.2, "kinetic_energy_and_motion": "Sr 41%, Au 33%, In 26%"}, {"frequency_cm-1": 83, "symmetry": "B1g", "allowed_in": "Raman", "gruneisen_parameter": 2.0, "slope_cm-1_per_GPa": 3.0, "kinetic_energy_and_motion": "Sr 57%, In 41%"}, {"frequency_cm-1": 89, "symmetry": "B3u", "allowed_in": "infrared", "gruneisen_parameter": 2.9, "slope_cm-1_per_GPa": 4.6, "kinetic_energy_and_motion": "Au 49%, Sr 34%, In 18%"}, {"frequency_cm-1": 91, "symmetry": "B1u", "allowed_in": "infrared", "gruneisen_parameter": 2.2, "slope_cm-1_per_GPa": 3.7, "kinetic_energy_and_motion": "In 61%, Sr 20%, Au 19%"}, {"frequency_cm-1": 92, "symmetry": "Au", "allowed_in": "neither Raman nor infrared", "gruneisen_parameter": 2.0, "slope_cm-1_per_GPa": 3.3, "kinetic_energy_and_motion": "Sr 96%"}, {"frequency_cm-1": 92, "symmetry": "Ag", "allowed_in": "Raman", "gruneisen_parameter": 2.1, "slope_cm-1_per_GPa": 3.5, "kinetic_energy_and_motion": "Sr 55%, In 41%"}, {"frequency_cm-1": 93, "symmetry": "B1u", "allowed_in": "infrared", "gruneisen_parameter": 2.8, "slope_cm-1_per_GPa": 4.7, "kinetic_energy_and_motion": "Au 49%, Sr 31%, In 21%"}, {"frequency_cm-1": 93, "symmetry": "B2g", "allowed_in": "Raman", "gruneisen_parameter": 2.1, "slope_cm-1_per_GPa": 3.5, "kinetic_energy_and_motion": "In 57%, Sr 35%"}, {"frequency_cm-1": 96, "symmetry": "B2u", "allowed_in": "infrared", "gruneisen_parameter": 2.5, "slope_cm-1_per_GPa": 4.3, "kinetic_energy_and_motion": "Sr 47%, Au 45%"}, {"frequency_cm-1": 103, "symmetry": "B2g", "allowed_in": "Raman", "gruneisen_parameter": 2.2, "slope_cm-1_per_GPa": 4.2, "kinetic_energy_and_motion": "In 82%"}, {"frequency_cm-1": 103, "symmetry": "B3g", "allowed_in": "Raman", "gruneisen_parameter": 2.1, "slope_cm-1_per_GPa": 3.9, "kinetic_energy_and_motion": "Sr 72%, In 25%"}, {"frequency_cm-1": 112, "symmetry": "Au", "allowed_in": "neither Raman nor infrared", "gruneisen_parameter": 1.5, "slope_cm-1_per_GPa": 3.1, "kinetic_energy_and_motion": "In 80%, Au 19%"}, {"frequency_cm-1": 115, "symmetry": "B3u", "allowed_in": "infrared", "gruneisen_parameter": 2.1, "slope_cm-1_per_GPa": 4.5, "kinetic_energy_and_motion": "In 51%, Sr 40%"}, {"frequency_cm-1": 117, "symmetry": "B2u", "allowed_in": "infrared", "gruneisen_parameter": 1.4, "slope_cm-1_per_GPa": 3.1, "kinetic_energy_and_motion": "In 63%, Sr 31%"}, {"frequency_cm-1": 119, "symmetry": "Ag", "allowed_in": "Raman", "gruneisen_parameter": 2.4, "slope_cm-1_per_GPa": 5.2, "kinetic_energy_and_motion": "In 73%, Au 19%"}, {"frequency_cm-1": 121, "symmetry": "B3g", "allowed_in": "Raman", "gruneisen_parameter": 1.6, "slope_cm-1_per_GPa": 3.5, "kinetic_energy_and_motion": "In 55%, Sr 27%, Au 18%"}, {"frequency_cm-1": 123, "symmetry": "B2g", "allowed_in": "Raman", "gruneisen_parameter": 1.5, "slope_cm-1_per_GPa": 3.4, "kinetic_energy_and_motion": "Sr 88%"}, {"frequency_cm-1": 123, "symmetry": "B1u", "allowed_in": "infrared", "gruneisen_parameter": 1.9, "slope_cm-1_per_GPa": 4.3, "kinetic_energy_and_motion": "Sr 89%"}, {"frequency_cm-1": 127, "symmetry": "B3u", "allowed_in": "infrared", "gruneisen_parameter": 1.8, "slope_cm-1_per_GPa": 4.1, "kinetic_energy_and_motion": "In 61%, Sr 39%"}, {"frequency_cm-1": 134, "symmetry": "B1u", "allowed_in": "infrared", "gruneisen_parameter": 2.0, "slope_cm-1_per_GPa": 4.9, "kinetic_energy_and_motion": "In 60%, Sr 33%"}, {"frequency_cm-1": 136, "symmetry": "Ag", "allowed_in": "Raman", "gruneisen_parameter": 1.8, "slope_cm-1_per_GPa": 4.6, "kinetic_energy_and_motion": "Sr 64%, In 31%"}, {"frequency_cm-1": 138, "symmetry": "B1g", "allowed_in": "Raman", "gruneisen_parameter": 1.7, "slope_cm-1_per_GPa": 4.4, "kinetic_energy_and_motion": "In 49%, Sr 42%"}, {"frequency_cm-1": 146, "symmetry": "B2g", "allowed_in": "Raman", "gruneisen_parameter": 1.8, "slope_cm-1_per_GPa": 4.7, "kinetic_energy_and_motion": "Sr 61%, In 38%"}], "bulk_modulus_GPa": 55, "percent_change_of_axes_for_1_percent_of_volume": {"a": 0.41, "b": 0.31, "c": 0.28}}, "ground_state": {"method": "r²SCAN", "program": "dft", "energy_above_hull_meV_per_atom": 0, "magnetic_order": "none"}, "notes_on_the_results": {"notes": ["If it's really a metal, free electrons largely hide the infrared lines.", "A separate calculation of its harmonic spectrum, by frozen waves, found no imaginary mode at its own wavevectors."]}, "run_times": {"this_property": ["r²SCAN relaxation in a fixed cell, 8 runs (12 atoms, 300 k-points): from 15 s (1 step) to 30 s (4 steps) on 16 vCPUs (AMD EPYC), summing to 2.9 min.", "r²SCAN DFPT Γ-point phonons with their ground state, 3 runs (12 atoms, 300 k-points): 17 to 20 min each on 16 vCPUs (AMD EPYC), summing to 55 min.", "Together these used 15 vCPU-hours."]}}